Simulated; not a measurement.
{"formula": "Bi2Se3", "space_group": "Pnma", "property": "point defect", "of": {"defect": "interstitial Bi"}, "method": {"name": "r²SCAN+rVV10 supercell at one k-point, searched from several starting structures in PBEsol, corrected for its size, and set against HSE06's band edges", "program": "VASP 6.6.1, with our DFT code for the band edges and the permittivity, and pydefect 0.10.1 for the correction", "known_error": "This sort of defect wasn't checked systematically, but donors' levels deeper than 0.1 eV were 0.4 eV from measured ones on average, and anion vacancies' 0.6 eV; formation energies were 0.5 eV off for Schottky and Frenkel pairs, nearly all in halides, and a like calculation of neutral oxygen vacancies was 0.8 eV off."}, "notes": ["Charges from +3 to +1 were calculated, in a supercell of 60 atoms whose images lie 11.5 Å apart. There, at one mean-value k-point, away from Γ, VASP relaxed 15 defect structures with PBEsol, and then, with r²SCAN+rVV10, the best at each charge that the defect held. A relaxation stops, often at its first step in the second functional, once it is predicted to gain under 4 meV more in the first or 8 meV in the second, and that gain is counted. One that runs out of steps may have up to 50 meV left. The size correction (after Kumagai and Oba) uses a static permittivity of 19 to 109 by axis.", "Each charge's spin was chosen in PBEsol, at a k-point that splits degenerate levels, so a higher one may be the true one. Only its likeliest places were calculated, so a lower one may have been missed. Only the nearest neighbours are listed, so longer bonds may be left out.", "The remaining notes are on the crystal's structure and ground state.", "A real form can lie above another if it is made at high pressure or temperature. DFT can also misrank two forms, as r²SCAN puts rutile above anatase, and hcp Co above bcc.", "Without spin–orbit coupling, the gap in r²SCAN+rVV10 of a compound of Pb, Bi or Po can be far wider than the real one, as it is in PbTe and Bi₂Te₃.", "With spin–orbit coupling a gap in r²SCAN+rVV10 is usually too narrow, so it needn't be nearer the real one than the gap without."], "caution": "Some of these results are doubtful; see the notes after them.", "values": {"host_band_gap_eV": 1.53, "stable_charges": null, "transition_levels": [{"charges": "+3/+1", "above_valence_band_eV": 0.97, "below_conduction_band_eV": 0.56}], "formation_energy_with_fermi_level_at_valence_band_top_eV": {"+3": -1.04, "+2": 0.02, "+1": 0.9}, "formation_energy_with_fermi_level_in_mid_gap_eV": 1.26, "growth_for_these_energies": {"favours_the_defect": "most", "chemical_potentials_from_elements_at_0_K_eV": {"Bi": -0.05}, "in_equilibrium_with": ["solid Bi₈Se₉ from the Materials Project"]}, "opposite_growth": {"chemical_potentials_from_elements_at_0_K_eV": {"Bi": -1.07}, "in_equilibrium_with": ["elemental Se"], "adds_to_formation_energy_eV": 1.02}, "capture_of_a_carrier": {"charge_before": 1, "captures": "hole", "zero_phonon_line_eV": 0.87, "relaxation_energy_eV": 0.29, "mean_phonon_energy_meV": 12, "huang_rhys_factor": 24.2, "classical_barrier_to_nonradiative_capture_eV": 0.3, "emission_peak_if_radiative_eV": 0.58, "emission_width_at_300_K_eV": 0.29}}, "structure": {"cell": {"a": 11.963, "b": 4.121, "c": 11.541}, "sites": [["Bi", "4c", 0.0147, 0.25, 0.171], ["Bi", "4c", 0.3449, 0.25, 0.9614], ["Se", "4c", 0.0534, 0.25, 0.633], ["Se", "4c", 0.2161, 0.25, 0.3027], ["Se", "4c", 0.3745, 0.25, 0.5531]], "relaxed_in": "r²SCAN+rVV10", "starting_structure": "a measured one from the Crystallography Open Database"}, "ground_state": {"method": "r²SCAN+rVV10", "program": "our DFT code", "energy_above_hull_meV_per_atom": 11, "magnetic_order": "none"}, "notes_on_the_results": {"notes": ["Aligned by the mean electrostatic potential, HSE06's valence-band top lies 0.19 eV below r²SCAN+rVV10's, and its conduction-band bottom 0.08 eV above r²SCAN+rVV10's, whose gap is 1.26 eV with the supercell's settings. These values leave out spin–orbit coupling, which narrows the ground state's gap by 0.48 eV. Unless it is said below, a deep level stays put while those edges move, so its depth changes by that edge's shift.", "The level (+3/+1) takes more than one electron at once, but there the charge +2 lies 0.09 eV higher, so near that a negative U isn't shown.", "At a charge of +3, it has 4 Se at 2.67 to 2.73 Å. At a charge of +1, it has 4 Se at 2.70 to 3.21 Å and 1 Bi at 2.93 Å, and one Bi atom has moved 0.8 Å away from it.", "From its element at 0 K, whatever else that would form, it costs 0.05 eV less.", "At a charge of +1 the defect can capture a hole from the valence-band top, which frees 0.87 eV. The atoms then move, by 7.2 amu^½ Å in mass-weighted distance, and give 0.29 eV to phonons, so the emission peaks at 0.58 eV. Of that relaxation, 0.07 eV is the correction for the cell's size, mostly for the ions' polarisation beyond it. The motion and its forces are only those within the cell. By the forces that set off that motion, the phonons' mean energy is 12 meV, and so the Huang–Rhys factor is 24. That makes the band 0.14 eV wide at half its height in the cold, and 0.29 eV at 300 K. The two states' parabolas cross 0.30 eV up, which is the classical barrier to capture without light. Any error in HSE06's gap passes into these energies. This capture is at the level (+2/+1), 0.87 eV above the valence-band top and 0.66 eV below the conduction-band bottom. That isn't among the levels above, since the state at a charge of +2 misses being stable by 0.09 eV where it comes nearest. In that state, with one unpaired electron and 32% of the atoms' spin on one Bi, it has 4 Se at 2.67 to 3.19 Å and 2 Bi at 3.05 to 3.22 Å. Stiff modes rule the phonons' mean energy, so the Huang–Rhys factor is a lower bound. In our tests in GaN, this method's emission peaks were 0.15 to 0.9 eV too low.", "No run was made at a negative charge, since the search stops where PBEsol shows no level of the defect's own for more electrons, so such a state isn't ruled out. The search stops at a charge of +3, though the defect has more electrons to lose. So a level may be missing, and the formation energy too high where the Fermi level is low.", "A separate search, for the crystal's doping limits, found this defect lower, with a formation energy at the valence-band top of −1.56 eV at a charge of +5. So which charges are stable isn't settled, nor is any level or energy that this undercuts. No charge more negative than +1 was calculated. The defect may rearrange again to take more carriers, so which of those are stable isn't known.", "These numbers aren't settled, and are only for information. The charges that came out stable are +3, +1 and 0. With the Fermi level at the valence-band top, the formation energy came out at 2.42 eV at a charge of 0. Counted from the valence-band top, the runs put the level (+1/0) at 1.53 eV.", "With the Fermi level less than 0.35 eV above the valence-band top its energy is below zero, so it would form until it had pushed the Fermi level back.", "The remaining notes are on the crystal's structure and ground state.", "The crystal lies 11 meV per atom above another structure of this formula, a measured one (COD 9011965) in space group R-3m.", "The ground state's band edges weren't searched for again with spin–orbit coupling, so its gap with that may be too wide."]}, "run_times": {"this_property": ["Our DFT code, r²SCAN single point (20 atoms, 20 k-points): 21 s on 4 vCPUs (AMD EPYC).", "Our DFT code, r²SCAN single point (20 atoms, 84 k-points): 16 s on 16 vCPUs (AMD EPYC).", "Our DFT code, r²SCAN single point with band energies, 4 runs (20 atoms, 20 k-points): from 13 s (bands at 22 k-points) to 20 s (bands at 55 k-points) on 16 vCPUs (AMD EPYC), summing to 68 s.", "Our DFT code, r²SCAN single point with band energies (20 atoms, 32 k-points, bands at 4 k-points): 22 s on 4 vCPUs (AMD EPYC).", "Our DFT code, HSE06 single point with band energies (20 atoms, 32 k-points, bands at 5 k-points): 4.8 min on 32 vCPUs (AMD EPYC).", "Our DFT code, r²SCAN DFPT Γ-point phonons, permittivity and Born charges with their ground state (20 atoms, 40 k-points, further k-points of its own for the field's response): 4.8 min on 16 vCPUs (AMD EPYC).", "pydefect, finite-size charge corrections, 20 runs: 2 to 4 s each on 4 vCPUs, summing to 43 s.", "Its runs, timed or not, include those on the perfect crystal, and any on an element, but not those behind its hull of competing phases."]}}